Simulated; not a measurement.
{"formula": "CaLa2Te4", "space_group": "I-42d", "property": "electric field gradients and quadrupole couplings", "method": {"name": "r²SCAN+rVV10", "program": "dft", "known_error": "In our tests on 74 crystals, 83 quadrupole couplings of various elements lay typically 10% from the measured ones, and within 25% four times in five, though small ones can be far off."}, "notes": ["The gradients are for atoms at rest. Vzz is the tensor's principal value of largest size. A coupling is the size of eQVzz/h, for the isotope's tabulated quadrupole moment Q (Stone, IAEA, INDC(NDS)-0833, 2021).", "Spin–orbit coupling is left out, which can move the gradients at and beside Te. In our tests it moved some heavy elements' by next to nothing, and Bi's in Bi₂Se₃ by over half.", "The remaining notes are on the crystal's structure and ground state.", "The gap in r²SCAN+rVV10 is typically 20 to 30% too narrow, by our tests.", "With spin–orbit coupling a gap in r²SCAN+rVV10 is usually too narrow, so it needn't be nearer the real one than the gap without."], "values": {"sites": {"Ca": {"Vzz_1e21_V_per_m2": 1.65, "asymmetry": 0.0, "isotope": "43Ca", "quadrupole_coupling_size_MHz": 1.62, "highest_NQR_line_MHz": 0.348}, "La": {"Vzz_1e21_V_per_m2": 5.36, "asymmetry": 0.14, "Vzz_axis": "at right angles to c", "isotope": "139La", "quadrupole_coupling_size_MHz": 26.7, "highest_NQR_line_MHz": 5.71}, "Te": {"Vzz_1e21_V_per_m2": -4.91, "asymmetry": 0.19}}}, "structure": {"cell": {"a": 9.598, "c": 9.735}, "sites": [["Ca", "4a", 0, 0, 0], ["La", "8d", 0.3739, 0.25, 0.125], ["Te", "16e", 0.0738, 0.1798, 0.3021]], "relaxed_in": "r²SCAN+rVV10", "starting_structure": "a calculated one from the Materials Project"}, "ground_state": {"method": "r²SCAN+rVV10", "program": "dft", "energy_above_hull_meV_per_atom": 19, "magnetic_order": "none"}, "notes_on_the_results": {"notes": ["Among the atoms of La, Vzz lies along 2 different directions."]}, "run_times": {"this_property": ["r²SCAN+rVV10 single point with electric field gradients (14 atoms, 5×5×5 k-mesh): 34 s on 4 vCPUs (AMD EPYC)."]}}